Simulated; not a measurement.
{"formula": "Co", "space_group": "P4_132", "property": "magnetic ground state among collinear orders", "method": {"name": "r²SCAN", "program": "dft", "known_error": "On metals of V to Ni other than oxides and halides in our tests, it told rightly whether a magnet has a net moment or is an antiferromagnet in 82 of 96, made strong magnets' net moments 14% too large on average, and gave moments to 13 of 22 that have no magnetic order. Its competing phases and elements may have used one too. Put on one zero, their energies agreed within 0.13 meV per atom in nine of ten, but about one magnetic run in fifty ended in another state."}, "notes": ["The moments are spins alone, and a site's is that within a sphere whose radius is about 0.4 of its atom's shortest bond.", "A label such as Co1 counts that element's sites, in the structure's order.", "Moments that are too large can reverse the polarisation's sign, as they do in iron.", "In our tests r²SCAN made most magnetic metals' net moments too large, a few by over half. A weak moment can be several times too large, and even a large one may not be real."], "caution": "Some of these results are doubtful; see the notes after them.", "values": {"magnetic_order": "ferromagnetic", "kind_of_order_is_decided_in_this_method": true, "net_moment_μB_per_formula_unit": 1.81, "magnetisation_T": 1.94, "site_moments_μB": {"Co1": 1.91, "Co2": 1.97}, "spin_polarisation_at_fermi_level_percent": -68, "list_of_orders": [{"order": "parallel spins", "energy_meV_per_magnetic_atom": 0}, {"order": "spins opposed in 2/3 of the Co1–Co1 pairs at 2.29 Å and none of the Co1–Co2 pairs at 2.41 Å", "energy_meV_per_magnetic_atom": 284}, {"order": "spins opposed in 2/3 of the Co1–Co1 pairs at 2.29 Å and 1/3 of the Co1–Co2 pairs at 2.41 Å", "energy_meV_per_magnetic_atom": 348}]}, "measured": ["Measured on Co (P63/mmc): saturation magnetisation 1.817 T (0 K).", "Measured on Co (P63/mmc): saturation magnetisation 1.797 T (0 K).", "Measured on Co (hcp, P63/mmc): saturation magnetisation 1.787 T.", "Measured on Co (hcp, P63/mmc): saturation moment per atom 1.715 μB (0 K).", "Measured on Co (phase not stated): saturation moment per atom 1.72 μB (saturation moment).", "Measured on Co (P63/mmc): saturation moment per atom 1.715 μB (single crystal, Magnetic balance from -183 degC up)."], "structure": {"cell": {"a": 6.02}, "sites": [["Co", "8c", 0.0558, 0.0558, 0.0558], ["Co", "12d", 0.125, 0.1991, 0.4491]], "relaxed_in": "r²SCAN", "starting_structure": "a calculated one from the Materials Cloud three-dimensional crystals database, as copied in the data set Massive Atomic Diversity"}, "ground_state": {"method": "r²SCAN", "program": "dft", "energy_above_hull_meV_per_atom": 60}, "notes_on_the_results": {"notes": ["By their coarse meshes of k-points, the list's energies can be several meV off.", "The polarisation is averaged over about 0.1 eV, and is negative since it favours the minority spin.", "The crystal lies 60 meV per atom above another structure of this formula, one from the Materials Project in space group Im-3m.", "Another structure of this formula, a measured one (COD 9010968) in space group Fm-3m, lies 54 meV per atom below the crystal.", "This is the lowest state found from five collinear starts. The list's distances and energies, per Co, are from rougher runs with fewer k-points, on the structure relaxed from parallel spins. With the two compared states relaxed and with the full k-points, the best other state lies 269 meV per Co higher. The list leaves out the state without moments, which lies at +618."]}}